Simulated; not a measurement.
{"formula": "Y4NiPd", "space_group": "C2/c", "property": "orbital make-up of the electronic states", "method": {"name": "r²SCAN, with Löwdin's projections of the states", "program": "our DFT code", "known_error": "In our tests on 61 crystals, our DFT code and VASP agreed within 0.05 eV on a centre and 1 point on a share nine times in ten, but another choice of orbitals often changes a share by 10 to 60% of itself, and typically moves a centre by 0.1 eV, or by 0.3 for an early metal's d and 0.7 for a metal's p."}, "notes": ["Our DFT code projects the states on free atoms' orbitals, made orthogonal by Löwdin's method, and our own script averages over energy, so counts and shares are approximate.", "A shell's centre is the mean energy of the middle 80% of its filled states, over all its element's atoms, and its marks are the means around their 10% and 90% points. Its count includes its share of the bonds, so a formally empty shell has one too.", "Energies are from the Fermi level, and states are counted down to −12 eV, or −17 for Y 4d. A shell may have gaps between its marks, so its centre is a mean and needn't be a level. Weight in a distant band can pull a mark far out, and the centre too.", "Densities of states are of both spins, and are converged to about 5%, except beside narrow peaks and in dips. Those at the Fermi level are averaged over about 0.1 eV, so beside a steep edge they take in its tail.", "The rest of the states lies in shells that aren't named, such as most elements' outer s, or in no orbital, as between the atoms. Most metals' empty p shells aren't projected on, so their neighbours' counts and shares take in part of that weight.", "The d shell of Y is wide enough to take in part of the neighbours' states, so its weight in the filled states and at the Fermi level can be too high."], "structure": {"cell": {"a": 8.877, "b": 13.378, "c": 6.302, "beta": 124.93}, "sites": [["Y", "8f", 0.1288, 0.1806, 0.1043], ["Y", "8f", 0.21, 0.4388, 0.2802], ["Ni", "4e", 0, 0.9983, 0.25], ["Pd", "4e", 0, 0.6354, 0.25]], "relaxed_in": "r²SCAN", "starting_structure": "a calculated one from the Alexandria database"}, "values": {"filled_shells": {"Y 4d": {"electrons_per_atom": 2.0, "centre_eV": -1.6, "lower_mark_eV": -3.6, "upper_mark_eV": -0.2}, "Ni 3d": {"electrons_per_atom": 8.8, "centre_eV": -2.14, "lower_mark_eV": -2.6, "upper_mark_eV": -1.5}, "Pd 4d": {"electrons_per_atom": 9.3, "centre_eV": -3.63, "lower_mark_eV": -3.9, "upper_mark_eV": -3.1}}, "states_at_the_fermi_level_per_eV_per_atom": 1.05, "mean_states_per_eV_per_atom_in_ranges_from_the_fermi_level": {"−1.5 to 0 eV": 0.7, "−0.3 to 0 eV": 1.11, "0 to 0.3 eV": 1.15, "0 to 1.5 eV": 1.18}, "shares_at_the_fermi_level_percent": {"Y 4d": 75, "Ni 3d": 5, "Pd 4d": 3, "the rest": 18}, "states_at_the_fermi_level_per_eV_per_atom_of_its_element": {"Y 4d": 1.18, "Ni 3d": 0.29, "Pd 4d": 0.18}}, "ground_state": {"method": "r²SCAN", "program": "our DFT code", "energy_above_hull_meV_per_atom": 75, "magnetic_order": "none"}, "notes_on_the_results": {"notes": ["Within 1.5 eV of the Fermi level the density of states, per eV and atom and averaged over about 0.1 eV, is highest (1.54) at +0.80 eV. Within 1.5 eV of the Fermi level it is lowest (0.39) at −0.95 eV."]}, "run_times": {"this_property": ["Our DFT code, r²SCAN single point with density of states (12 atoms, 7×7×7 k-mesh, 12×12×12 k-mesh for the density of states): 2.6 min on 16 vCPUs (Intel Xeon)."]}}